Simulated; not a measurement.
{"material": "amorphous Ta₀.₉La₀.₁O₂.₄ on GaSb", "family": "amorphous insulators on silicon, germanium and other cubic channels", "design": {"channel": "GaSb", "host": "Ta", "guest": "La", "share": 0.1, "nitrogen": 0}, "what": "one periodic stack of amorphous Ta₀.₉La₀.₁O₂.₄ and GaSb(001), with two interfaces", "formula": "Ga48La4Ta38O113Sb40", "method": "A stack is periodic, with two abrupt interfaces on GaSb(001), and has no native oxide, interlayer, hydrogen or fixed charge. Both of the channel's faces end in Ga. The insulator has just enough extra anions to take the electrons of the faces' cut bonds. The insulator was melted and quenched between the faces by the learned potential PET-MAD, with every mass set to 25 u, under restraints that keep the channel whole, its back bonds free of anions, the anions apart and the film unpolarised. Then r²SCAN relaxed it for up to about eight steps at one k-point, with the channel's inner planes held, and lined up the two sides by the potentials at their atoms. The insulator's edges are medians over 6 cells of the glass alone, which PET-MAD quenched and r²SCAN relaxed. They are from PBE0 with 1/ε∞ of exact exchange, in one snapshot of PET-MAD's zero-point and 300 K vibrations. The channel's edges are HSE06's at r²SCAN's lattice, with the valence edge raised as spin–orbit coupling raises r²SCAN's. The code is our DFT code, but for the channel's lattice and spin–orbit shift and the glass's ε∞, which are VASP's.", "check_against_measurements": {"summary": "This method failed its check, against internal photoemission from one group on 12 channels and photoemission from seven groups on silicon. Between channels, a change in the insulator's conduction edge over the channel's valence edge was 0.68 eV off (root mean square), where 0.5 was allowed and predicting no change gives 0.70. A change of insulator was 0.69 eV off for electrons, against 0.64, and 0.87 for holes, against 0.92. Without silica, both were about twice as far off as predicting no change. Against internal photoemission, the conduction edges of insulators other than silica lay 0.5 eV too low on silicon, on average, and 0.5 eV too high on germanium. Barriers for holes were 0.7 eV too high on average, and Al₂O₃'s and HfO₂'s on silicon 0.9 to 2.3 eV too high. Nine of the alloy channels weren't compared, SiGe among them. The channel's gap, which the barrier for electrons subtracts, is unchecked, as are the density, the permittivity and the bonds.", "properties": {}}, "caveats": ["The potential feels no long-range field, and it sets where the ions near the interface end up, and so the interface's dipole. Melting eight pairs again in r²SCAN moved their mean barriers by up to 0.7 eV, and the standard errors leave that out.", "A stack has a gap if r²SCAN gives it over 0.3 eV at its one k-point. The others are averaged in, and the mean is unsound if they are the majority.", "By our own rule, a cell is partly crystallised if its cations' strongest Bragg peak is over half a perfect crystal's. Glassy ones have 0.15 to 0.4 of it, and some lie between.", "The hybrid's gaps of these glasses can miss those of real films by about 2 eV either way. Silica's is 9.9 eV against a measured 8.9 (Afanas'ev and Stesmans, 2000)."], "this_stack": {"electron_barrier_ev": 1.493, "hole_barrier_ev": 3.561, "r2scan_gap_at_one_k_point_ev": 1.051}, "mean_of_all_stacks": {"electron_barrier_ev": 1.323, "hole_barrier_ev": 3.733, "percent_with_a_gap": 100.0}, "partly_crystallised": false, "strongest_bragg_peak_of_the_cations": 0.236, "mean_atom_of_the_channel_faces": {"bonds_to_insulator_anions": 1.938, "bonds_to_insulator_cations": 0.062, "bonds_along_the_face": 0.0, "share_with_under_four_bonds": 0.125}, "largest_force_left_ev_angstrom": 0.742, "quench_ps": 13.8, "structure_from_learned_potential": {"lattice_angstrom": [[12.272, 0.0, 0.0], [0.0, 12.272, 0.0], [0.0, 0.0, 35.438]], "sites_fractional": [["Ga", 0.0095, 0.0328, 0.4392], ["Ga", 0.2083, 0.2211, 0.4374], ["Ga", 0.9795, 0.4819, 0.434], ["Ga", 0.2562, 0.7442, 0.4285], ["Ga", 0.5083, 0.0169, 0.42], ["Ga", 0.7039, 0.2113, 0.4396], ["Ga", 0.538, 0.5009, 0.4279], ["Ga", 0.7571, 0.7738, 0.44], ["Sb", 0.1205, 0.3714, 0.3917], ["Sb", 0.3608, 0.1351, 0.3889], ["Sb", 0.1168, 0.8777, 0.3945], ["Sb", 0.394, 0.6255, 0.3891], ["Sb", 0.6297, 0.3559, 0.3862], ["Sb", 0.869, 0.1308, 0.394], ["Sb", 0.6338, 0.8739, 0.3854], ["Sb", 0.8674, 0.6258, 0.3924], ["Ga", 0.9964, 0.2499, 0.3476], ["Ga", 0.2455, 0.9957, 0.3479], ["Ga", 0.9974, 0.7468, 0.3485], ["Ga", 0.2511, 0.4992, 0.3484], ["Ga", 0.4929, 0.2461, 0.3447], ["Ga", 0.7573, 0.0054, 0.3462], ["Ga", 0.5043, 0.753, 0.3442], ["Ga", 0.7522, 0.4982, 0.3469], ["Sb", 0.125, 0.125, 0.303], ["Sb", 0.375, 0.375, 0.303], ["Sb", 0.125, 0.625, 0.303], ["Sb", 0.375, 0.875, 0.303], ["Sb", 0.625, 0.125, 0.303], ["Sb", 0.875, 0.375, 0.303], ["Sb", 0.625, 0.625, 0.303], ["Sb", 0.875, 0.875, 0.303], ["Ga", 0.0, 0.0, 0.2597], ["Ga", 0.25, 0.25, 0.2597], ["Ga", 0.0, 0.5, 0.2597], ["Ga", 0.25, 0.75, 0.2597], ["Ga", 0.5, 0.0, 0.2597], ["Ga", 0.75, 0.25, 0.2597], ["Ga", 0.5, 0.5, 0.2597], ["Ga", 0.75, 0.75, 0.2597], ["Sb", 0.125, 0.375, 0.2164], ["Sb", 0.375, 0.125, 0.2164], ["Sb", 0.125, 0.875, 0.2164], ["Sb", 0.375, 0.625, 0.2164], ["Sb", 0.625, 0.375, 0.2164], ["Sb", 0.875, 0.125, 0.2164], ["Sb", 0.625, 0.875, 0.2164], ["Sb", 0.875, 0.625, 0.2164], ["Ga", 0.0, 0.25, 0.1731], ["Ga", 0.25, 0.0, 0.1731], ["Ga", 0.0, 0.75, 0.1731], ["Ga", 0.25, 0.5, 0.1731], ["Ga", 0.5, 0.25, 0.1731], ["Ga", 0.75, 0.0, 0.1731], ["Ga", 0.5, 0.75, 0.1731], ["Ga", 0.75, 0.5, 0.1731], ["Sb", 0.125, 0.125, 0.1299], ["Sb", 0.375, 0.375, 0.1299], ["Sb", 0.125, 0.625, 0.1299], ["Sb", 0.375, 0.875, 0.1299], ["Sb", 0.625, 0.125, 0.1299], ["Sb", 0.875, 0.375, 0.1299], ["Sb", 0.625, 0.625, 0.1299], ["Sb", 0.875, 0.875, 0.1299], ["Ga", 0.0006, 0.9966, 0.0877], ["Ga", 0.2528, 0.2527, 0.0876], ["Ga", 0.9959, 0.5009, 0.0862], ["Ga", 0.2495, 0.7532, 0.0872], ["Ga", 0.5029, 0.9936, 0.0878], ["Ga", 0.7489, 0.2554, 0.0878], ["Ga", 0.5022, 0.4934, 0.0862], ["Ga", 0.7589, 0.7451, 0.0852], ["Sb", 0.1321, 0.3836, 0.0455], ["Sb", 0.3826, 0.1245, 0.0478], ["Sb", 0.123, 0.8737, 0.0439], ["Sb", 0.3813, 0.6304, 0.0465], ["Sb", 0.6283, 0.3704, 0.0415], ["Sb", 0.8903, 0.1414, 0.0479], ["Sb", 0.6304, 0.873, 0.0439], ["Sb", 0.883, 0.6244, 0.0387], ["Ga", 0.0478, 0.2288, 0.0037], ["Ga", 0.2364, 0.0233, 0.0083], ["Ga", 0.0383, 0.7259, 0.9962], ["Ga", 0.232, 0.5393, 0.0051], ["Ga", 0.5268, 0.2147, 0.0022], ["Ga", 0.7422, 0.0337, 0.0128], ["Ga", 0.532, 0.7183, 0.0033], ["Ga", 0.7333, 0.5147, 0.9986], ["O", 0.8272, 0.5749, 0.5143], ["O", 0.6736, 0.8412, 0.4788], ["O", 0.0138, 0.2662, 0.9537], ["O", 0.6165, 0.4234, 0.8806], ["O", 0.4652, 0.3797, 0.5434], ["O", 0.4401, 0.7672, 0.7444], ["O", 0.6849, 0.4129, 0.5377], ["O", 0.0389, 0.7092, 0.8097], ["O", 0.8247, 0.0075, 0.7544], ["O", 0.3816, 0.6062, 0.794], ["O", 0.0207, 0.2192, 0.6939], ["O", 0.1905, 0.243, 0.8158], ["O", 0.4762, 0.7334, 0.9546], ["O", 0.9485, 0.404, 0.6997], ["O", 0.2168, 0.4759, 0.8192], ["O", 0.2721, 0.5067, 0.894], ["O", 0.8095, 0.3604, 0.7619], ["Ta", 0.1845, 0.9983, 0.773], ["O", 0.2838, 0.84, 0.6257], ["O", 0.4585, 0.4887, 0.9424], ["O", 0.6989, 0.2939, 0.4837], ["O", 0.8721, 0.7524, 0.472], ["O", 0.1552, 0.6464, 0.9764], ["O", 0.2451, 0.6932, 0.4761], ["O", 0.9634, 0.8073, 0.96], ["O", 0.856, 0.5741, 0.7931], ["O", 0.2237, 0.7169, 0.759], ["O", 0.4547, 0.6183, 0.8787], ["O", 0.2671, 0.7081, 0.8408], ["O", 0.5492, 0.9901, 0.9115], ["Ta", 0.7536, 0.458, 0.491], ["Ta", 0.9151, 0.9223, 0.9318], ["Ta", 0.3599, 0.3618, 0.9336], ["Ta", 0.2015, 0.7623, 0.6683], ["O", 0.6756, 0.7852, 0.7378], ["O", 0.6744, 0.5902, 0.9183], ["O", 0.5083, 0.9642, 0.7624], ["O", 0.0024, 0.3508, 0.8259], ["O", 0.4579, 0.0139, 0.617], ["Ta", 0.72, 0.4663, 0.7882], ["Ta", 0.0684, 0.3599, 0.6651], ["Ta", 0.2988, 0.3432, 0.8059], ["O", 0.7795, 0.7915, 0.8095], ["O", 0.2798, 0.0725, 0.6619], ["La", 0.1132, 0.8239, 0.8539], ["O", 0.925, 0.6428, 0.5761], ["O", 0.467, 0.9491, 0.4646], ["O", 0.6325, 0.2184, 0.8469], ["O", 0.4311, 0.276, 0.9683], ["O", 0.4886, 0.2476, 0.4913], ["O", 0.4663, 0.0277, 0.8363], ["O", 0.2636, 0.8891, 0.8008], ["O", 0.0767, 0.766, 0.701], ["O", 0.028, 0.4633, 0.6262], ["O", 0.5939, 0.3879, 0.7992], ["Ta", 0.3569, 0.7579, 0.7898], ["Ta", 0.3314, 0.57, 0.8486], ["O", 0.6743, 0.5729, 0.8278], ["O", 0.3234, 0.0819, 0.7701], ["Ta", 0.9076, 0.285, 0.7302], ["O", 0.4726, 0.809, 0.8212], ["O", 0.0151, 0.5058, 0.9611], ["O", 0.0556, 0.7085, 0.5174], ["O", 0.618, 0.6043, 0.9864], ["O", 0.8137, 0.0025, 0.9673], ["O", 0.2667, 0.2764, 0.4806], ["O", 0.2502, 0.46, 0.9614], ["O", 0.6245, 0.0822, 0.4503], ["Ta", 0.5501, 0.8643, 0.7258], ["Ta", 0.7844, 0.2436, 0.8598], ["O", 0.3205, 0.9415, 0.9754], ["Ta", 0.2905, 0.9254, 0.9242], ["O", 0.2717, 0.88, 0.695], ["O", 0.8707, 0.4121, 0.4605], ["O", 0.8082, 0.4277, 0.9647], ["O", 0.0766, 0.8846, 0.7632], ["O", 0.8803, 0.4982, 0.893], ["O", 0.132, 0.0599, 0.7251], ["O", 0.6525, 0.5323, 0.4616], ["O", 0.1026, 0.0511, 0.8117], ["O", 0.8627, 0.8426, 0.5446], ["O", 0.1365, 0.2401, 0.6393], ["Ta", 0.7123, 0.0885, 0.7369], ["Ta", 0.067, 0.7089, 0.7568], ["La", 0.9634, 0.9295, 0.7146], ["O", 0.6315, 0.1094, 0.9806], ["O", 0.2316, 0.2716, 0.9255], ["La", 0.2647, 0.5335, 0.7349], ["O", 0.1042, 0.7045, 0.6278], ["O", 0.4325, 0.4451, 0.4582], ["O", 0.7844, 0.3927, 0.8389], ["Ta", 0.9291, 0.4015, 0.9334], ["O", 0.6908, 0.9867, 0.6017], ["O", 0.073, 0.5238, 0.4732], ["O", 0.8623, 0.2894, 0.9014], ["O", 0.9286, 0.0774, 0.5576], ["Ta", 0.1209, 0.1651, 0.9237], ["O", 0.4844, 0.8756, 0.6775], ["Ta", 0.361, 0.9416, 0.6531], ["O", 0.9893, 0.2148, 0.7676], ["O", 0.0634, 0.1831, 0.8764], ["O", 0.4309, 0.3081, 0.8903], ["O", 0.1476, 0.1261, 0.9839], ["O", 0.0159, 0.0318, 0.9306], ["O", 0.9302, 0.9922, 0.4804], ["O", 0.7134, 0.0472, 0.5189], ["Ta", 0.0349, 0.2089, 0.8214], ["O", 0.3099, 0.3589, 0.7561], ["O", 0.7937, 0.195, 0.7101], ["O", 0.0693, 0.4253, 0.8999], ["Ta", 0.1665, 0.5926, 0.5049], ["Ta", 0.5336, 0.3369, 0.8488], ["O", 0.0792, 0.5616, 0.751], ["O", 0.6455, 0.9926, 0.7054], ["Ta", 0.5861, 0.2927, 0.5289], ["Ta", 0.9061, 0.7108, 0.5216], ["Ta", 0.5716, 0.0349, 0.5816], ["O", 0.0424, 0.0041, 0.6581], ["O", 0.1454, 0.5653, 0.5606], ["Ta", 0.8594, 0.9925, 0.527], ["O", 0.1718, 0.8415, 0.9168], ["O", 0.2779, 0.4871, 0.5119], ["Ta", 0.3742, 0.3696, 0.4974], ["Ta", 0.1319, 0.1125, 0.6723], ["O", 0.8786, 0.1606, 0.8321], ["O", 0.411, 0.4348, 0.8334], ["O", 0.6894, 0.5736, 0.7516], ["O", 0.123, 0.1134, 0.4528], ["O", 0.5901, 0.1856, 0.567], ["Ta", 0.7385, 0.5336, 0.8739], ["O", 0.2779, 0.6439, 0.681], ["O", 0.7556, 0.9029, 0.9151], ["Ta", 0.1363, 0.5405, 0.9257], ["O", 0.6057, 0.1473, 0.7698], ["O", 0.6695, 0.9421, 0.8457], ["O", 0.091, 0.6443, 0.8908], ["Ta", 0.7829, 0.6965, 0.7686], ["O", 0.618, 0.7762, 0.8815], ["Ta", 0.528, 0.893, 0.8621], ["Ta", 0.5255, 0.615, 0.926], ["Ta", 0.0485, 0.5939, 0.5986], ["O", 0.9208, 0.8731, 0.8792], ["O", 0.3898, 0.8691, 0.89], ["Ta", 0.4642, 0.0956, 0.7911], ["Ta", 0.5987, 0.9646, 0.4915], ["La", 0.0124, 0.53, 0.8375], ["O", 0.8099, 0.6783, 0.8712], ["O", 0.9054, 0.7442, 0.7417], ["O", 0.2346, 0.0596, 0.9096], ["O", 0.1815, 0.4175, 0.6887], ["O", 0.7357, 0.1332, 0.9007], ["O", 0.5321, 0.9452, 0.5398], ["Ta", 0.7647, 0.8224, 0.8634], ["O", 0.4264, 0.2394, 0.813], ["Ta", 0.6774, 0.0356, 0.9319]]}, "structure_after_r2scan": {"lattice_angstrom": [[12.272, 0.0, 0.0], [0.0, 12.272, 0.0], [0.0, 0.0, 35.438]], "sites_fractional": [["Ga", 0.9791, 0.0371, 0.4452], ["Ga", 0.1953, 0.2071, 0.4402], ["Ga", 0.9693, 0.4824, 0.4307], ["Ga", 0.2468, 0.7453, 0.4264], ["Ga", 0.5, 0.017, 0.4103], ["Ga", 0.6967, 0.2221, 0.43], ["Ga", 0.5257, 0.4896, 0.428], ["Ga", 0.7394, 0.8147, 0.4455], ["Sb", 0.1151, 0.3639, 0.3932], ["Sb", 0.3484, 0.1388, 0.3867], ["Sb", 0.1066, 0.8808, 0.3957], ["Sb", 0.385, 0.6201, 0.3907], ["Sb", 0.6267, 0.3677, 0.3807], ["Sb", 0.8653, 0.1317, 0.3922], ["Sb", 0.6297, 0.871, 0.3836], ["Sb", 0.8608, 0.6354, 0.3934], ["Ga", 0.9963, 0.248, 0.3467], ["Ga", 0.24, 0.9918, 0.3474], ["Ga", 0.9969, 0.745, 0.3486], ["Ga", 0.2457, 0.4932, 0.349], ["Ga", 0.4899, 0.2455, 0.3438], ["Ga", 0.7573, 0.0043, 0.3454], ["Ga", 0.4967, 0.7428, 0.3443], ["Ga", 0.7593, 0.5058, 0.3458], ["Sb", 0.125, 0.125, 0.303], ["Sb", 0.375, 0.375, 0.303], ["Sb", 0.125, 0.625, 0.303], ["Sb", 0.375, 0.875, 0.303], ["Sb", 0.625, 0.125, 0.303], ["Sb", 0.875, 0.375, 0.303], ["Sb", 0.625, 0.625, 0.303], ["Sb", 0.875, 0.875, 0.303], ["Ga", 0.0, 0.0, 0.2597], ["Ga", 0.25, 0.25, 0.2597], ["Ga", 0.0, 0.5, 0.2597], ["Ga", 0.25, 0.75, 0.2597], ["Ga", 0.5, 0.0, 0.2597], ["Ga", 0.75, 0.25, 0.2597], ["Ga", 0.5, 0.5, 0.2597], ["Ga", 0.75, 0.75, 0.2597], ["Sb", 0.125, 0.375, 0.2164], ["Sb", 0.375, 0.125, 0.2164], ["Sb", 0.125, 0.875, 0.2164], ["Sb", 0.375, 0.625, 0.2164], ["Sb", 0.625, 0.375, 0.2164], ["Sb", 0.875, 0.125, 0.2164], ["Sb", 0.625, 0.875, 0.2164], ["Sb", 0.875, 0.625, 0.2164], ["Ga", 0.0, 0.25, 0.1731], ["Ga", 0.25, 0.0, 0.1731], ["Ga", 0.0, 0.75, 0.1731], ["Ga", 0.25, 0.5, 0.1731], ["Ga", 0.5, 0.25, 0.1731], ["Ga", 0.75, 0.0, 0.1731], ["Ga", 0.5, 0.75, 0.1731], ["Ga", 0.75, 0.5, 0.1731], ["Sb", 0.125, 0.125, 0.1299], ["Sb", 0.375, 0.375, 0.1299], ["Sb", 0.125, 0.625, 0.1299], ["Sb", 0.375, 0.875, 0.1299], ["Sb", 0.625, 0.125, 0.1299], ["Sb", 0.875, 0.375, 0.1299], ["Sb", 0.625, 0.625, 0.1299], ["Sb", 0.875, 0.875, 0.1299], ["Ga", 0.9991, 0.9973, 0.0873], ["Ga", 0.2513, 0.2551, 0.0875], ["Ga", 0.9935, 0.502, 0.0856], ["Ga", 0.2499, 0.7538, 0.087], ["Ga", 0.5008, 0.9957, 0.0876], ["Ga", 0.7483, 0.2579, 0.0872], ["Ga", 0.5009, 0.4944, 0.0859], ["Ga", 0.7583, 0.7464, 0.0848], ["Sb", 0.1299, 0.3843, 0.0441], ["Sb", 0.3803, 0.1271, 0.0468], ["Sb", 0.1224, 0.8745, 0.0431], ["Sb", 0.3809, 0.631, 0.0448], ["Sb", 0.6279, 0.3746, 0.04], ["Sb", 0.8896, 0.1425, 0.0464], ["Sb", 0.6282, 0.8744, 0.0428], ["Sb", 0.8809, 0.6261, 0.037], ["Ga", 0.0465, 0.2285, 0.002], ["Ga", 0.2339, 0.0253, 0.0074], ["Ga", 0.0368, 0.7294, 0.9947], ["Ga", 0.2289, 0.5411, 0.004], ["Ga", 0.5233, 0.2195, 0.0016], ["Ga", 0.7408, 0.0339, 0.0118], ["Ga", 0.5288, 0.7237, 0.0011], ["Ga", 0.7292, 0.5202, 0.9957], ["O", 0.8073, 0.5786, 0.5129], ["O", 0.6672, 0.8963, 0.4834], ["O", 0.0127, 0.2667, 0.9517], ["O", 0.6467, 0.3808, 0.8765], ["O", 0.4855, 0.3647, 0.5324], ["O", 0.4434, 0.7592, 0.7437], ["O", 0.7053, 0.3796, 0.5358], ["O", 0.0435, 0.7004, 0.8069], ["O", 0.8212, 0.9981, 0.751], ["O", 0.3843, 0.5995, 0.792], ["O", 0.0297, 0.2149, 0.6925], ["O", 0.1873, 0.2349, 0.808], ["O", 0.4695, 0.7394, 0.9529], ["O", 0.949, 0.3954, 0.695], ["O", 0.2182, 0.4675, 0.8171], ["O", 0.2752, 0.4957, 0.8919], ["O", 0.8092, 0.3572, 0.7561], ["Ta", 0.1861, 0.9951, 0.7726], ["O", 0.2888, 0.8364, 0.6222], ["O", 0.4537, 0.498, 0.9404], ["O", 0.6825, 0.2943, 0.4752], ["O", 0.8507, 0.7565, 0.4705], ["O", 0.1525, 0.6474, 0.9744], ["O", 0.2406, 0.6838, 0.4728], ["O", 0.9588, 0.8128, 0.9595], ["O", 0.8554, 0.5719, 0.7922], ["O", 0.2273, 0.7124, 0.7562], ["O", 0.4527, 0.6154, 0.8764], ["O", 0.2671, 0.6981, 0.8377], ["O", 0.5467, 0.9856, 0.9102], ["Ta", 0.7426, 0.4539, 0.4901], ["Ta", 0.9124, 0.9257, 0.9299], ["Ta", 0.3612, 0.3661, 0.9309], ["Ta", 0.2026, 0.7586, 0.6643], ["O", 0.679, 0.7814, 0.7359], ["O", 0.663, 0.5627, 0.9137], ["O", 0.5118, 0.9563, 0.7611], ["O", 0.012, 0.3491, 0.8175], ["O", 0.4775, 0.9966, 0.6159], ["Ta", 0.7254, 0.4616, 0.785], ["Ta", 0.0718, 0.356, 0.6619], ["Ta", 0.2981, 0.3351, 0.8027], ["O", 0.7828, 0.7855, 0.8092], ["O", 0.2894, 0.0679, 0.6587], ["La", 0.1146, 0.8143, 0.8532], ["O", 0.929, 0.637, 0.5723], ["O", 0.4546, 0.958, 0.4565], ["O", 0.6283, 0.2016, 0.8393], ["O", 0.4326, 0.2836, 0.9665], ["O", 0.4926, 0.1928, 0.4953], ["O", 0.4673, 0.0199, 0.835], ["O", 0.2636, 0.8838, 0.7997], ["O", 0.0795, 0.7647, 0.6979], ["O", 0.0353, 0.457, 0.6219], ["O", 0.5996, 0.3818, 0.7968], ["Ta", 0.3579, 0.7515, 0.7889], ["Ta", 0.3339, 0.5602, 0.8462], ["O", 0.6676, 0.5635, 0.8262], ["O", 0.3277, 0.0746, 0.7687], ["Ta", 0.9075, 0.2756, 0.726], ["O", 0.4711, 0.801, 0.8215], ["O", 0.0167, 0.5026, 0.9592], ["O", 0.043, 0.6908, 0.5089], ["O", 0.6216, 0.6183, 0.9802], ["O", 0.8084, 0.005, 0.9652], ["O", 0.2696, 0.244, 0.4831], ["O", 0.2492, 0.4614, 0.96], ["O", 0.615, 0.0939, 0.4387], ["Ta", 0.5513, 0.8565, 0.7241], ["Ta", 0.7724, 0.2515, 0.8593], ["O", 0.3173, 0.9424, 0.9744], ["Ta", 0.2857, 0.9261, 0.9236], ["O", 0.2757, 0.8743, 0.6915], ["O", 0.8576, 0.4173, 0.4577], ["O", 0.8068, 0.4305, 0.9626], ["O", 0.0809, 0.8807, 0.7608], ["O", 0.8832, 0.4987, 0.8913], ["O", 0.14, 0.056, 0.7236], ["O", 0.6269, 0.5217, 0.4652], ["O", 0.0983, 0.0463, 0.8104], ["O", 0.8617, 0.8417, 0.5413], ["O", 0.1412, 0.234, 0.6369], ["Ta", 0.7114, 0.0821, 0.7332], ["Ta", 0.0709, 0.7047, 0.7541], ["La", 0.9685, 0.9284, 0.7124], ["O", 0.6256, 0.11, 0.9801], ["O", 0.2339, 0.273, 0.9233], ["La", 0.2698, 0.5303, 0.7314], ["O", 0.1089, 0.7002, 0.6232], ["O", 0.4301, 0.3906, 0.4491], ["O", 0.8003, 0.3963, 0.8337], ["Ta", 0.9265, 0.4009, 0.9319], ["O", 0.7016, 0.9658, 0.5757], ["O", 0.0731, 0.5063, 0.469], ["O", 0.8605, 0.2894, 0.8996], ["O", 0.9012, 0.0759, 0.5558], ["Ta", 0.1203, 0.169, 0.9215], ["O", 0.4863, 0.862, 0.6759], ["Ta", 0.3675, 0.9343, 0.6504], ["O", 0.979, 0.2007, 0.7648], ["O", 0.0673, 0.1886, 0.8732], ["O", 0.4383, 0.312, 0.8888], ["O", 0.1457, 0.1268, 0.9812], ["O", 0.0105, 0.0376, 0.9266], ["O", 0.8811, 0.9966, 0.4808], ["O", 0.6821, 0.1005, 0.5174], ["Ta", 0.0299, 0.2043, 0.8186], ["O", 0.3153, 0.3569, 0.7533], ["O", 0.7963, 0.1848, 0.7051], ["O", 0.0697, 0.4222, 0.8979], ["Ta", 0.1658, 0.5779, 0.5], ["Ta", 0.5358, 0.3241, 0.8445], ["O", 0.0826, 0.559, 0.7453], ["O", 0.6423, 0.988, 0.7018], ["Ta", 0.6031, 0.2597, 0.5255], ["Ta", 0.897, 0.7078, 0.5191], ["Ta", 0.5714, 0.036, 0.5761], ["O", 0.0517, 0.0016, 0.656], ["O", 0.1495, 0.5612, 0.5555], ["Ta", 0.8154, 0.9933, 0.5303], ["O", 0.1637, 0.8462, 0.9163], ["O", 0.2813, 0.469, 0.5032], ["Ta", 0.3755, 0.3465, 0.4941], ["Ta", 0.1418, 0.109, 0.6707], ["O", 0.8737, 0.1706, 0.8326], ["O", 0.414, 0.4269, 0.8303], ["O", 0.6941, 0.5717, 0.7495], ["O", 0.103, 0.1049, 0.4562], ["O", 0.5837, 0.1891, 0.5748], ["Ta", 0.7397, 0.5257, 0.8704], ["O", 0.2789, 0.6405, 0.677], ["O", 0.7551, 0.9144, 0.911], ["Ta", 0.1378, 0.5355, 0.9245], ["O", 0.6028, 0.1426, 0.765], ["O", 0.6637, 0.9287, 0.8426], ["O", 0.0978, 0.6401, 0.8885], ["Ta", 0.7857, 0.6956, 0.7671], ["O", 0.6141, 0.7725, 0.8849], ["Ta", 0.5234, 0.887, 0.8625], ["Ta", 0.5245, 0.6221, 0.9241], ["Ta", 0.0531, 0.5883, 0.5942], ["O", 0.9183, 0.8654, 0.8779], ["O", 0.3802, 0.8685, 0.8876], ["Ta", 0.4682, 0.0878, 0.7896], ["Ta", 0.567, 0.0131, 0.4861], ["La", 0.0132, 0.5217, 0.8363], ["O", 0.8014, 0.673, 0.8708], ["O", 0.9095, 0.7426, 0.7407], ["O", 0.2316, 0.0607, 0.9086], ["O", 0.1841, 0.4152, 0.6856], ["O", 0.7166, 0.1473, 0.9008], ["O", 0.4965, 0.9831, 0.5342], ["Ta", 0.7622, 0.8189, 0.8631], ["O", 0.4257, 0.232, 0.8114], ["Ta", 0.6711, 0.0412, 0.9313]]}, "definitions": "The barrier for holes is the channel's valence edge less the insulator's, and that for electrons is the insulator's conduction edge less the channel's. By our own rule, the glass's valence edge passes over one filled level for every 20 anions, which in oxides usually puts it 0.2 to 0.7 eV under the highest, and with nitrogen can put it further. Its conduction edge passes over up to as many empty levels that are spread over fewer than ten atoms.", "run_times": ["r²SCAN and HSE06 on the channel's crystal in our DFT code (8 atoms): 64 s on 16 vCPUs (AMD EPYC).", "melt, quench and vibrations of the glass with PET-MAD, 6 runs (102 atoms): 1,970 to 2,643 s each on 4 vCPUs (AMD EPYC).", "r²SCAN relaxation of the glass in our DFT code, 6 runs (102 atoms): 142 to 890 s each on 16 vCPUs (AMD EPYC, Intel Xeon).", "levels of the glass in our DFT code, once with HSE06 and twice with dielectric-dependent PBE0, 6 runs (102 atoms): 246 to 553 s each on 16 vCPUs (AMD EPYC).", "melt and quench of the insulator on the channel with PET-MAD, 10 runs (243 atoms): 782 to 2,846 s each on 16 vCPUs (AMD EPYC, Intel Xeon).", "r²SCAN relaxation of the stack in our DFT code, 10 runs (243 atoms): 350 to 1,229 s each on 16 vCPUs (AMD EPYC, Intel Xeon)."]}